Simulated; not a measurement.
{"formula": "NaTa(AsO4)2", "space_group": "C2/m", "property": "effective masses", "method": {"name": "r²SCAN without spin–orbit coupling or phonons, as the bare bands' conductivity masses, averaged over each edge's carriers at 300 K", "program": "The DFT code and BoltzTraP2 26.3.1", "known_error": "We have no test on bands as narrow as its holes', whose masses depend strongly on the functional, and whose real carriers often hop as small polarons, while in our tests the electrons' masses of 12 semiconductors were 8% off HSE06's."}, "notes": ["A carrier's mass is the harmonic mean over directions.", "The distance to the next band is the least at one k-point, among the states within 0.1 eV of the edge.", "Spin–orbit coupling on its heavy atoms can change the masses markedly.", "Values are capped at 50 mₑ. A heavier mass is only rough, and the interpolation's noise can make it far too light.", "Coordinates of k are in the reciprocal axes of the conventional cell.", "The remaining notes are on the crystal's structure and ground state.", "The gap in r²SCAN is typically 20 to 30% too narrow, by our tests."], "structure": {"cell": {"a": 8.45, "b": 5.517, "c": 7.188, "beta": 90.16}, "sites": [["Na", "2a", 0, 0, 0], ["Ta", "2c", 0, 0, 0.5], ["As", "4i", 0.3544, 0, 0.2624], ["O", "4i", 0.225, 0, 0.445], ["O", "4i", 0.2775, 0, 0.0563], ["O", "8j", 0.0291, 0.251, 0.6956]], "relaxed_in": "r²SCAN", "starting_structure": "a calculated one, made by putting other elements into a structure from the Materials Project or the Crystallography Open Database and relaxing it with the learned potential PET-OMat"}, "values": {"electron_mass_mₑ": 1.0, "electron_masses_by_direction_mₑ": {"along b": 0.55, "along a": 0.9, "along c": "over 50"}, "electron_density_of_states_mass_mₑ": 2.1, "effective_density_of_conduction_states_at_300_K_per_cm3": 7.8e+19, "conduction_bottom_at": "zone-boundary point k = (1, 0, −0.5)", "distance_to_the_next_conduction_band_eV": 0.83, "hole_mass_mₑ": 3.7, "hole_masses_by_direction_mₑ": {"along b": 1.4, "at 11° from the normal to the ab plane": 14, "at 11° from a": "over 50"}, "hole_density_of_states_mass_mₑ": 10, "effective_density_of_valence_states_at_300_K_per_cm3": 8.5e+20, "valence_top_at": "near k = (0.76, 0, −0.13)", "distance_to_the_next_valence_band_eV": 0.54}, "ground_state": {"method": "r²SCAN", "program": "dft", "energy_above_hull_meV_per_atom": 36, "magnetic_order": "none"}, "notes_on_the_results": {"notes": ["Electrons, whose edge lies at the zone-boundary point k = (1, 0, −0.5): 0.55 mₑ along b, 0.90 along a and 100 along c, with a harmonic mean of 1.02. Their density-of-states mass, with all bands and valleys, is 2.13 mₑ. At the edge's own wavevector, the next band lies 0.91 eV higher. Among the states within 0.1 eV of the edge, that vertical distance falls to about 0.83 eV.", "The valence band comes within 0.02 eV of its top at the zone-boundary point k = (1, 0, −0.5) too.", "Holes, whose edge lies at a point near k = (0.76, 0, −0.13): 1.38 mₑ along b, 14.0 at 11° from the normal to the ab plane and 52 at 11° from a, with a harmonic mean of 3.68. Their band comes within 0.02 eV of that edge at the zone-boundary point k = (1, 0, −0.5), where the gap counts as direct. Their density-of-states mass, with all bands and valleys, is 10.5 mₑ. At the edge's own wavevector, the next band lies 0.65 eV lower. Among the states within 0.1 eV of the edge, that vertical distance falls to about 0.54 eV."]}, "run_times": {"this_property": ["r²SCAN single point with band energies, 2 runs (12 atoms, 64 k-points): 8 s (bands at 1 k-point) and 16 s (bands at 93 k-points) on 4 vCPUs (Intel Xeon).", "r²SCAN single point with band energies, 4 runs (12 atoms, 64 k-points): from 6 s (bands at 289 k-points) to 14 s (bands at 320 k-points) on 16 vCPUs, summing to 38 s.", "BoltzTraP2, band interpolation and Boltzmann transport (12 atoms, 2 bands, 603 irreducible k-points): 6 s on 4 vCPUs (Intel Xeon).", "Together these used 12 vCPU-minutes."]}}